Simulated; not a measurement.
{"formula": "Y2Mn2B2C", "space_group": "C2/m", "property": "magnetic ordering temperature, exchange couplings and magnons", "method": {"name": "r²SCAN linear response, with a classical Monte Carlo", "program": "The DFT code and UppASD 6.0.2"}, "notes": ["The spins are turned slightly, with all the electrons free to relax, and the energy is mapped on E = −Σ J e·e over pairs of unit vectors, so a positive J favours parallel spins.", "The model leaves out anisotropy, which can hold a collinear order against a small gain.", "The Curie–Weiss temperature is much rougher than an ordering temperature, and can have the wrong sign where couplings compete.", "A coupling's neighbours are the number of such pairs that an atom of its first site has, on average.", "The remaining notes are on the crystal's structure and ground state.", "r²SCAN can give a metal moments that are too large, or that the real one lacks, and can choose the wrong order."], "caution": "Some of these results are doubtful; see the notes after them.", "structure": {"cell": {"a": 10.304, "b": 3.555, "c": 6.445, "beta": 124.87}, "sites": [["Y", "4i", 0.4372, 0, 0.684], ["Mn", "4i", 0.2056, 0, 0.0897], ["B", "4i", 0.1857, 0, 0.7437], ["C", "2a", 0, 0, 0]], "relaxed_in": "r²SCAN", "starting_structure": "a calculated one from the Alexandria database"}, "values": {"curie_temperature_K": null, "mean_field_temperature_K": null, "curie_weiss_temperature_K": 558, "model_keeps_the_order": false, "magnon_bandwidth_meV": null, "mean_spins_with_what_they_induce_μB": {"Mn": 1.7}, "chief_couplings": [{"pair": "Mn–Mn", "distance_Å": 2.56, "neighbours": 2, "J_meV": -2.7}, {"pair": "Mn–Mn", "distance_Å": 3.55, "neighbours": 2, "J_meV": 59.9}, {"pair": "Mn–Mn", "distance_Å": 3.7, "neighbours": 1, "J_meV": 5.1}, {"pair": "Mn–Mn", "distance_Å": 5.14, "neighbours": 2, "J_meV": -9.5}, {"pair": "Mn–Mn", "distance_Å": 5.14, "neighbours": 2, "J_meV": -0.4}, {"pair": "Mn–Mn", "distance_Å": 5.45, "neighbours": 4, "J_meV": 5.3}, {"pair": "Mn–Mn", "distance_Å": 5.77, "neighbours": 4, "J_meV": 2.4}, {"pair": "Mn–Mn", "distance_Å": 6.79, "neighbours": 1, "J_meV": 5.0}]}, "ground_state": {"method": "r²SCAN", "program": "dft", "energy_above_hull_meV_per_atom": 67, "magnetic_order": "ferromagnetic"}, "notes_on_the_results": {"notes": ["In this calculation it is a metal. The moments on B (0.12 μB) and C (0.13 μB) count as induced, and not as spins. Induced moments are by Hirshfeld's partitioning.", "All of one atom's couplings add up to: Mn +144 meV. The model fades them out between 12 and 24 Å, and each sum is of the faded ones, though the chief couplings are given whole.", "Cooled in UppASD, the model ends in a spiral with a period of about 6.4 Å, 4.7 meV per spin below this order. That gain is 6.1% of the cooled state's energy. In that state the Mn–Mn pairs at 5.14 Å that are parallel in this order have a mean cosine of −0.88, and the Mn–Mn pairs at 5.45 Å that are parallel in this order have a mean cosine of +0.50.", "In a classical Monte Carlo (UppASD) the cooled state orders at 325 K, against 594 K in mean field. Since that state isn't the collinear order that was calculated, neither of its temperatures is given as a value. Couplings from small turns may not hold so far from the calculated order, so they suggest only that turning some spins would lower it.", "The response is on a k-mesh of 1,080 points, with a smearing of 0.1 eV.", "A metal's distant couplings converge slowly. In our test on 142 metals of up to 16 atoms, by the force theorem, a k-mesh 1.5 times as fine, with the couplings faded out by 36 Å, changed the mean-field temperature by a median 1%. It changed those stiffnesses and magnon speeds that we would give as values by a median 3%, and one in ten by over 14%, and it reversed the order's stability against small turns in 9 of the metals."]}, "run_times": {"this_property": ["r²SCAN single point (7 atoms, 180 k-points, spin-polarised, light settings): 10 s on 4 vCPUs (AMD EPYC).", "r²SCAN single point with exchange couplings (7 atoms, 1,080 k-points, spin-polarised): 6.5 min on 8 vCPUs (Intel Xeon).", "UppASD, classical Heisenberg Monte Carlo temperature scan with the model's ground state (2 spins and 1,205 couplings per cell, supercells of some thousands of spins): 7.8 min on 4 vCPUs (Intel Xeon).", "Together these used 83 vCPU-minutes."]}}